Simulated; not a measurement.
{"film": "amorphous In–Zn oxide (In:Zn = 1:2)", "defect": "an oxygen vacancy", "method": "Plane-wave PAW DFT in VASP 6.6.1, with the potentials In_d, Ga_d_GW, Zn, O and H, at 450 eV, in a periodic amorphous cell of about 72 metal atoms, made self-consistent at the one k-point (¼, ¼, ¼). Each run begins with a rough one in PBEsol, which in a charged cell gives a BRMIX warning, as it starts from neutral atoms. Every run is a single point at a structure that r²SCAN relaxed in our DFT code, in a cell that a learned potential had quenched. A defect's structure is a minimum from a search about one site. It needn't be the lowest there, nor its charge the stable one. The cell has one defect for about 100 O, and a uniform background cancels any charge. Its O are matched to the perfect film's by the least movement, which also names any vacant site, and a distance from the defect is from the nearest of that site and its H. r²SCAN and LAK are meta-GGAs, and HSE06 is a screened hybrid. A shift is a core electron's binding energy, as XPS sees it, less its element's mean in the perfect cell. An initial-state shift has no hole, and is that of the depth of r²SCAN's 1s level, for the metals too. A shift with the hole comes from the cost in total energy of taking an electron from one atom's O 1s, In 3d, Ga 2p or Zn 2p shell and out of the cell, while the valence electrons relax, without spin, and the atoms and the other core electrons are held. That cost less the 1s level's depth is set against its mean over eight O, or two atoms of that metal, drawn at random from the perfect cell, and the difference is added to the initial-state shift. A defect's cell is aligned with the perfect one on the levels of the half of the atoms that lie furthest from the defect. The atoms described are any hydroxyl's O, the nearest metal to any H on metal and, where electrons are trapped, the nearby metal or pair of metals whose spheres gain most s electrons in r²SCAN. Beside an H, those must also match the metals that hold the electrons in our DFT code. If that leaves no O or no metal, the most changed one is added, which is that within 4 Å whose 1s level the defect moves most, up or down. In, Ga and Zn count as bonded to O within 2.65, 2.35 and 2.5 Å, and to H within 2.45, 2.2 and 2.25, and H to O within 1.3.", "film's_making": "The film is modelled by 7 cubic, periodic and stoichiometric cells of 156 atoms, with no surface and no hydrogen of their own. A learned potential cooled each from a melt, at 10 K/ps from 1,900 to 700 K, at no pressure. 1 more of this film's cells was dropped for beginning to crystallise. r²SCAN relaxed the cells to zero pressure, though a cube keeps a shear stress of about 1 GPa, and aged them: it put a vacancy (neutral, and +2) or a proton at each O, or a hydride beside each metal atom, relaxed, undid that and relaxed again, and kept any form that was over 0.04 eV lower with no O–O or metal–metal bond. A wider search can still find lower ones. A sputtered or ALD film isn't made so, and its structure may differ.", "known_errors": "An initial-state shift can have the wrong sign beside a defect: in our first 450 or so defects, r²SCAN's hole added 0.4 to 1.0 eV at a hydroxyl, and took 0.3 to 1.0 eV from a metal with trapped electrons, 0.2 ± 0.1 from a hydride's metal and 0.1 ± 0.2 from an O beside a vacancy. Beside a charged defect that was alone, with no free carriers, the shifts would be roughly 0.2 eV higher for each positive charge and lower for each negative one, which can be 100% of them, and that isn't added. The few drawn atoms leave the zero of the shifts with a hole unsure by about 0.04 eV, or 8% of a shift of 0.5 eV. In five defects' cells, a cutoff of 600 eV or four k-points moved r²SCAN's shifts by at most 0.01 eV, or 2% of their mean size. Between gases, such shifts were within about 5% of those of PySCF with all electrons, though each metal had only two or three gases. No larger cell was tried, and no second code has repeated a film.", "lab_check": "Against hydroxyls' measured O 1s shifts in eight crystalline hydroxides and oxyhydroxides, r²SCAN's were 14% (0.16 eV) off on average, mostly too small, which passes our bar of 25%. LAK's and HSE06's were 12% off. In amorphous InGaZnO₄, ZnGa₂O₄ and ZnAl₂O₄, seven separations of O 1s from a metal's line, less the same in that metal's own oxide, were 92% (0.23 eV) off in r²SCAN, which misses that bar, though the sources themselves scatter by 0.1 to 0.3 eV. The shifts of metal–metal bonds in GaSe and InSe had the right sign and were 33% too small, but are too few for a test. No shift at a vacancy or a hydride was checked.", "series": "XPS shifts: oxygen vacancies in amorphous In–Zn oxide (In:Zn = 1:2)", "cell": {"name": "cell 4, site 102", "atoms_with_no_defect": "In24 Zn48 O84", "side_Å": 12.48, "film's_density_g/cm³": 6.17}, "charge": "+2", "metals_about_the_vacant_site_in_the_perfect_film": "Zn5", "atoms_within_4_Å_of_the_defect_or_described_below,_by_their_numbers_in_this_cell,_xyz_in_Å": "the vacant site: 0.00 0.00 0.00; O 87: -1.70 1.04 0.08; Zn 58: -0.93 0.10 1.80; O 152: 1.03 -0.15 1.77; Zn 26: 2.05 0.49 0.26; Zn 31: -0.21 1.74 -1.24; O 132: 1.39 0.70 -1.60; Zn 40: 0.89 -1.99 1.14; Zn 53: -2.34 -0.46 -0.85; O 134: -1.17 -0.79 -2.40; O 124: -1.36 -1.75 2.24; O 128: 0.25 3.14 0.12; In 5: 0.82 -0.94 -3.03; O 79: -1.10 1.76 2.76; O 136: 2.42 -2.52 0.11; O 147: -0.05 -3.51 0.22; O 109: -2.69 -2.29 -0.54; In 16: -1.66 3.02 1.14; O 106: -1.54 2.11 -2.67; O 148: 2.92 1.76 1.59; O 100: 3.93 0.03 -0.37", "about_this_form": ["A wider search in r²SCAN has since found a lower form at this site and charge.", "The film doesn't go back once this defect is undone, so its changes include a lasting rearrangement."], "atoms": [{"line": "O 1s of atom 106", "is": "the most changed O within 4 Å", "neighbours_(and_how_many_O_each_metal_has)": "Zn at 1.96 Å (4 O), Zn at 1.98 Å (4 O), In at 2.14 Å (5 O), In at 2.46 Å (5 O)", "from_the_defect_Å": 3.73, "in_the_perfect_film": "Zn at 1.92 Å (4 O), Zn at 1.93 Å (4 O), In at 2.08 Å (6 O)", "moved_from_there_Å": 0.55, "initial-state_shift_in_r²SCAN_eV": 0.01, "of_which_the_change_from_the_perfect_film_eV": 0.53, "shift_with_the_hole_eV": {"r²SCAN": -0.03, "LAK": -0.02, "HSE06": -0.04}}, {"line": "Zn 2p of atom 40", "is": "the most changed metal within 4 Å", "neighbours": "O at 1.92, 1.94, 2.01 and 2.11 Å; nearest metal Zn at 2.67 Å", "from_the_defect_Å": 2.46, "in_the_perfect_film": "O at 1.91, 1.91 and 1.93 Å; nearest metal Zn at 2.77 Å", "moved_from_there_Å": 1.04, "initial-state_shift_in_r²SCAN_eV": -0.15, "of_which_the_change_from_the_perfect_film_eV": -0.91, "shift_with_the_hole_eV": {"r²SCAN": -0.18, "LAK": -0.18, "HSE06": -0.2}}], "other_atoms_within_4_Å": {"columns": "the atom (and its neighbours), its distance from the defect in Å, its initial-state shift in r²SCAN, and the change in that from the perfect film, in eV", "rows": ["O 87 (InZn3, was In2Zn2) 2.00 0.31 0.23", "Zn 58 (4 O) 2.03 0.01 -0.24", "O 152 (InZn3) 2.05 0.07 0.27", "Zn 26 (4 O) 2.13 0.16 -0.18", "Zn 31 (4 O) 2.15 0.07 -0.04", "O 132 (In2Zn2) 2.23 0.14 0.26", "Zn 53 (4 O) 2.53 0.52 0.23", "O 134 (In3Zn) 2.78 0.20 -0.04", "O 124 (Zn4) 3.15 -0.20 -0.04", "O 128 (InZn3) 3.16 0.00 -0.29", "In 5 (5 O) 3.28 -0.19 -0.21", "O 79 (In2Zn2) 3.46 -0.39 -0.51", "O 136 (InZn3) 3.50 -0.93 -0.46", "O 147 (InZn3) 3.52 -0.51 -0.44", "O 109 (In2Zn2) 3.57 0.05 -0.07", "In 16 (6 O, was 5 O) 3.63 -0.21 -0.43", "O 148 (In2Zn2) 3.77 -0.16 0.17", "O 100 (In2Zn2) 3.95 0.09 -0.15"]}, "initial-state_shifts_in_r²SCAN_of_the_cell's_83_O": {"mean_change_from_the_perfect_film_of_the_13_within_4_Å_eV": -0.04, "greatest_eV": {"here": 0.62, "at_the_same_sites_in_the_perfect_film": 0.54}, "number_over_+0.8_eV": {"here": 0, "at_the_same_sites_in_the_perfect_film": 0}}, "rough_addition_to_the_shifts_beside_the_defect_if_it_were_alone,_with_no_background_or_free_carriers,_as_a_point_charge_in_the_film's_calculated_static_permittivity_eV": 0.38, "mean_seconds_for_one_hole_on_16_vCPUs,_with_the_last_two_starting_from_r²SCAN's_orbitals": {"the start in PBEsol": 206, "r²SCAN": 360, "LAK": 398, "HSE06": 2151}, "run_times": ["r²SCAN ground state, with core levels and field gradients, in VASP, 2 runs (155 to 156 atoms): 545 to 675 s each on 16 vCPUs (AMD EPYC).", "single points with a core hole in r²SCAN, then LAK, then HSE06, in VASP, 2 runs (155 atoms): 2,957 to 3,274 s each on 16 vCPUs (AMD EPYC).", "LAK ground state, with core levels and field gradients, in VASP (155 atoms): 647 s on 16 vCPUs (AMD EPYC).", "HSE06 ground state, with core levels and field gradients, in VASP (155 atoms): 2,204 s on 16 vCPUs (AMD EPYC)."]}